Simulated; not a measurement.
{"kind": "the pinning of a ferroelectric domain wall by a point defect", "material": "HfO₂", "phase": "the polar orthorhombic phase (Pca2₁), with its long axis a, its polar and spacer layers of oxygen stacked along b, and its polar axis c. Its non-polar parent is taken as the cubic fluorite", "condition": "a bulk crystal strained across its polar axis, by +1% in both directions, with c relaxed, as in a film", "wall": "180° wall on (010), with the tetragonal pattern reversed and the polar layers in register, which is locally Pbca", "domains": "B is A under the operation (a,b,−c) about a cation's site of the cubic fluorite. The tetragonal pattern is the oxygen columns' alternating shift along a.", "route": "As the wall moves, the threefold oxygens pass through the cations' plane, into the next tetrahedron along c. A layer that is half switched shears towards the monoclinic phase, and isn't counted as a form of this wall.", "defect": "a vacancy of O, with a charge of +2", "site": "at (0.25, 0.75, 0.25) of the non-polar parent's cell. The oxygen's site has 3 cation neighbours in A and 3 in B", "method": "Plane-wave PAW DFT at 0 K, with no applied field and no zero-point energy, in our DFT code, whose builds are named with the runs below. The main method is r²SCAN+rVV10, on whose forces the structures were relaxed. The periodic cell has 168 sites and two walls, and is 35 Å long. Its vectors are held at the clean cell's, midway through a step. The defect repeats every 7.3 Å along the wall, one to 53 Å², and every energy is for that area. A uniform background balances its charge, with no correction. Its images make a charged sheet, whose field can attract a wall that is more polarisable than a domain. One wall was put at 4 places, 5.1 Å apart. At each, the defect began on its own site, wherever the switching had carried that, and its diffusion wasn't searched. Deep in a domain the defect lies 12.7 Å or more from either wall. Each time DFT relaxed it, the learned potential PET-MAD then relaxed 11 shaken copies, and DFT tried the lowest other forms that it found, and those from the wall's other places, if any. PET-MAD also relaxed up to 23 starts each time with one nearby oxygen moved by about 1 Å. DFT tried up to three low forms from those, and any like forms from the other places, short of a hop, which lowered none of the structures. Switching carries the defect along, and a wall that leaves it behind wasn't calculated. A wall's stated distance leaves out any slide or lean of under a fifth of a step. At its lowest place, the host's moves and any empty site count from a clean cell whose wall lies only about there, which can shift them by 0.1 Å or more. A climbing elastic band joins each place to the next. It began on the clean wall's path, and on another too where PET-MAD found a lower one from other orders of the moving rows. The values in r²SCAN, PBEsol, LDA and HSE06 are single points on the main method's structures, stretched to each one's own lattice, which tend to agree better than separate relaxations would. Our DFT code's energies are on a shifted 2×2×1 k-mesh, at a cutoff of 540 eV (510 in HSE06). Its search for lower electronic states was on for each of those points, which were closed shells, without spin.", "numerical_checks": "For 55 cases in AlN, GaN and ZnO, a cell of 1.5 or 2 times the area, with longer columns, changed 54 bindings by 0.012 eV on average (7% of their mean size, and 0.15 eV at most, though some under 0.04 eV rose by half or more), and one by 0.22 eV, or 46% (GaN's N vacancy with a charge of +3, which took another form in the wider cell). But the barrier through the defect, less the clean wall's, fell in 46 of the 47 that have one, on average by about 100% of its mean size, and in nine enough to change its sign. For three defects in PbTiO₃, at 2.25 times the area, those two changes were 27% and 87%. For six at HfO₂'s Pbca wall, at twice the area, they were 7% and 104%, and for a charged vacancy the second changed sign. At another of HfO₂'s (010) walls three bindings fell by 8 to 38%, most for a charged vacancy that had held the wall partway through a step. So barriers, and such bindings, hold only for the cell that is named. Other walls of fluorites, and the niobates, hadn't been compared so. In 16 cases VASP's bindings on the same structures differed by 4% on average. Three times as many shaken copies changed none of 15 defects in AlN, HfO₂ and PbTiO₃ by over 1 meV, but shakes can miss a lower form altogether. Only fluorites can have had such starts, and the method says if they did. ", "series": ["The 180° wall on (010), with the tetragonal pattern reversed and the polar layers in register, which is locally Pbca, moving so that the threefold oxygens pass through the cations' plane, into the next tetrahedron along c, in HfO₂, a bulk crystal strained across its polar axis, by +1% in both directions, with c relaxed, as in a film, with a defect at (0.25, 0.75, 0.25) of the non-polar parent's cell, in a supercell of 168 sites, changing the defect", "The 180° wall on (010), with the tetragonal pattern reversed and the polar layers in register, which is locally Pbca, moving so that the threefold oxygens pass through the cations' plane, into the next tetrahedron along c, in HfO₂, with a vacancy of O, with a charge of +2, at (0.25, 0.75, 0.25) of the non-polar parent's cell, changing the biaxial strain"], "lab_check": "No measured wall energy, barrier or binding energy was found for HfO₂ or ZrO₂, so these values are unchecked. Of the first twelve 180° walls calculated in Hf₀.₅Zr₀.₅O₂, the main method's lowest is the one that is locally Pbca, which is the one that has been imaged (PMC8814215). That is a weak test, since earlier calculations agree. A preprint's line scans find more La at two of HfO₂'s walls than in the domains (arXiv:2603.15041), and our mark, set beforehand, was that La paired with a vacancy binds by over 0.05 eV at more than half of the walls. It does so at four of the six that were calculated, one of them by only 0.07 eV, and the other two give no binding, since the vacancy hops. That too is weak, as it tests only a sign, and our rule for telling a hop was settled after those runs.", "frame": "The wall lies in the xy plane, with the domain A above it and B below, and a step moves it upwards, so that B grows. From the non-polar parent, A's cations are shifted against its anions towards +x, and B's towards −x, and at a 90° wall both towards +z as well. A row is a line of atoms along x.", "meanings": "The binding energy is how far the lowest of the wall's places lies below the defect deep in the domain that it prefers. It's about zero or negative for a defect that repels the wall. It's counted from the named site, and another may be far lower even in a domain. The highest climb is the largest rise from any place to a later one as the wall passes, where steps beyond those calculated are taken to have the clean barrier.", "binding_energy_eV": {"r²SCAN+rVV10": -0.002, "r²SCAN": -0.001, "PBEsol": -0.001, "LDA": -0.002, "HSE06": -0.001}, "energy_deep_in_B_less_that_deep_in_A_eV": {"r²SCAN+rVV10": 0.0, "r²SCAN": 0.0, "PBEsol": 0.0, "LDA": 0.0, "HSE06": 0.0}, "clean_wall's_barrier_eV": {"r²SCAN+rVV10": 0.86, "r²SCAN": 0.898, "PBEsol": 0.836, "LDA": 0.855, "HSE06": 0.973}, "barrier_of_the_step_through_the_defect_upwards_and_downwards_eV": {"r²SCAN+rVV10": [1.085, 1.006], "r²SCAN": [1.082, 1.014], "PBEsol": [1.039, 0.956], "LDA": [1.111, 1.01], "HSE06": [1.133, 1.075]}, "highest_climb_to_pass_the_defect_upwards_and_downwards_eV": {"r²SCAN+rVV10": [1.17, 1.17], "r²SCAN": [1.226, 1.226], "PBEsol": [1.12, 1.12], "LDA": [1.143, 1.143], "HSE06": [1.301, 1.301]}, "agreement": "Every method puts the defect's binding energy to the wall within 0.02 of zero. The methods agree on the sign of the barrier of the step through the defect, as the mean of its two directions, less the clean wall's, and span 36% of the largest value. The methods agree on the sign of the highest climb to pass the defect, in the harder direction, less the clean wall's barrier, and span 13% of the largest value.", "as_the_wall_passes": {"states": ["defect deep in A", "wall 7.6 Å below the defect", "top of band 1", "wall 2.5 Å below the defect", "top of band 2", "wall 2.5 Å above the defect", "top of band 3", "wall 7.6 Å above the defect", "defect deep in B"], "energies_eV": {"r²SCAN+rVV10": [0.0, 0.002, 0.987, 0.045, 1.13, 0.124, 1.17, 0.031, 0.0], "r²SCAN": [0.0, 0.001, 1.029, 0.044, 1.126, 0.112, 1.226, 0.034, 0.0], "PBEsol": [0.0, 0.001, 0.951, 0.035, 1.073, 0.117, 1.12, 0.028, 0.0], "LDA": [0.0, 0.002, 0.965, 0.032, 1.143, 0.133, 1.115, 0.024, 0.0], "HSE06": [0.0, 0.001, 1.1, 0.047, 1.179, 0.104, 1.301, 0.036, 0.0]}}, "in_r²SCAN+rVV10": {"clean_wall_energy_mJ_per_m2": -17, "single_domain": {"lattice_Å": {"a": 5.284, "b": 5.068, "c": 5.013}, "tensile_stress_GPa": {"a": 4.7, "b": 4.8, "c": 0.0}, "change_of_polarisation_as_the_wall_passes_by_Berry_phases_µC_per_cm2": 138.1}, "deep_in_A": {"a vacancy of O": {"distances_of_the_nearest_counter_ions_from_the_empty_site_Å": [2.3, 2.31, 2.4, 3.21]}, "furthest_move_of_a_host_atom": "O, by 0.37 Å"}, "deep_in_B": {"a vacancy of O": {"distances_of_the_nearest_counter_ions_from_the_empty_site_Å": [2.3, 2.31, 2.4, 3.21]}, "furthest_move_of_a_host_atom": "O, by 0.37 Å"}, "at_the_lowest_of_the_wall's_places": {"a vacancy of O": {"distances_of_the_nearest_counter_ions_from_the_empty_site_Å": [2.31, 2.31, 2.39, 3.22]}, "furthest_move_of_a_host_atom": "O, by 0.37 Å"}}, "from_the_last_filled_level_to_the_first_empty_one_on_the_k-mesh_deep_in_A_deep_in_B_and_at_the_lowest_place_eV": {"about": "The charged sheet bends the bands across this cell, which can narrow these by 1 eV or more, and in a squat cell its images can widen them. So they're neither the crystal's gap nor a lone defect's level.", "r²SCAN+rVV10": [3.29, 3.29, 3.31], "HSE06": [4.28, 4.28, 4.3], "with_the_walls_and_no_defect": {"r²SCAN+rVV10": 5.08, "HSE06": 6.22}}, "structure_in_r²SCAN+rVV10": {"about": "The atoms within 3.9 Å of the defect at the lowest of the wall's places, in Å from it.", "atoms": ["O 0.571 -0.808 2.006", "Hf 1.949 0.554 1.101", "Hf -0.807 0.986 -1.925", "Hf -0.789 -1.996 1.057", "O 0.109 2.401 -0.623", "O -2.274 -1.123 -0.112", "O 0.486 -0.624 -2.545", "O 0.088 -2.604 -0.644", "O 0.508 1.788 1.977", "O 2.535 -1.148 -0.045", "O -2.439 1.472 -0.687", "O 2.637 1.493 -0.581", "O -1.939 -0.563 2.351", "Hf 1.797 -2.054 -1.717", "Hf -3.196 0.502 0.990", "O -2.023 -0.465 -2.757", "O -2.005 2.132 1.978", "Hf -0.764 0.845 3.399", "Hf -0.704 3.444 0.986", "O 0.554 2.008 -3.129"]}, "run_times": ["r²SCAN+rVV10 relaxation of the unit cell in our DFT code, with starts or steps proposed by the learned potential PET-MAD, and its Berry phases, 2 runs (12 atoms): 72 to 73 s each on 8 vCPUs (AMD EPYC).", "r²SCAN+rVV10 relaxations and elastic bands of a clean wall in our DFT code, with starts or steps proposed by the learned potential PET-MAD and a rough term for long-range fields (84 atoms): 1,926 s on 16 vCPUs (AMD EPYC).", "r²SCAN+rVV10 single points in our DFT code, with a search for lower electronic states, 3 runs (84 to 168 atoms): 652 to 1,728 s each on 16 vCPUs (AMD EPYC, Intel Xeon).", "r²SCAN+rVV10 relaxations and elastic bands of the clean wall in the defect's cell, in our DFT code, with starts or steps proposed by the learned potential PET-MAD (168 atoms): 4,374 s on 16 vCPUs (Intel Xeon).", "r²SCAN+rVV10 relaxations of the defect with the wall at one place, in our DFT code, with starts or steps proposed by the learned potential PET-MAD, 6 runs (167 atoms): 347 to 611 s each on 16 vCPUs (AMD EPYC, Intel Xeon).", "r²SCAN+rVV10 relaxations in our DFT code, where the defect's forms at the wall's places differed, from each other's (167 atoms): 632 s on 16 vCPUs (AMD EPYC).", "a search by the learned potential PET-MAD for forms of the defect with one anion moved far, and r²SCAN+rVV10 relaxations in our DFT code of any low ones, 6 runs: 199 to 468 s each on 16 vCPUs (AMD EPYC, Intel Xeon).", "r²SCAN+rVV10 elastic bands of one step of the wall, in our DFT code, with starts or steps proposed by the learned potential PET-MAD, 3 runs (167 atoms): 1,338 to 1,665 s each on 16 vCPUs (AMD EPYC, Intel Xeon).", "r²SCAN relaxation of the unit cell in our DFT code, with starts or steps proposed by the learned potential PET-MAD, and its Berry phases, 2 runs (12 atoms): 61 to 86 s each on 8 vCPUs (AMD EPYC).", "r²SCAN single points in our DFT code, with a search for lower electronic states, 2 runs (167 to 168 atoms): 1,174 to 1,709 s each on 16 vCPUs (AMD EPYC, Intel Xeon).", "PBEsol relaxation of the unit cell in our DFT code, with starts or steps proposed by the learned potential PET-MAD, and its Berry phases, 2 runs (12 atoms): 63 to 69 s each on 8 vCPUs (AMD EPYC).", "PBEsol single points in our DFT code, with a search for lower electronic states, 2 runs (167 to 168 atoms): 257 to 386 s each on 16 vCPUs (Intel Xeon).", "LDA relaxation of the unit cell in our DFT code, with starts or steps proposed by the learned potential PET-MAD, and its Berry phases, 2 runs (12 atoms): 55 to 124 s each on 8 vCPUs (AMD EPYC).", "LDA single points in our DFT code, with a search for lower electronic states, 2 runs (167 to 168 atoms): 244 to 478 s each on 16 vCPUs (AMD EPYC, Intel Xeon).", "HSE06 relaxation of the unit cell in our DFT code, with starts or steps proposed by the learned potential PET-MAD, 2 runs (12 atoms): 63 to 126 s each on 8 vCPUs (AMD EPYC).", "HSE06 single points in our DFT code, with a search for lower electronic states, 2 runs (167 to 168 atoms): 9,903 to 16,326 s each on 16 vCPUs (Intel Xeon)."]}